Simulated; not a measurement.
{"property": "formation energy and charge levels of a defect in a 2D semiconductor or insulator", "host": "monolayer SnS (puckered)", "formula": "SnS", "defect": "Al on a site of Sn", "symbol": "Al_Sn", "series": ["Atoms on a site of Sn, in monolayer SnS, with what is put in changing", "Monolayers with Al on the site of a cation, with the host changing"], "method": "Plane-wave PAW DFT in our DFT code, on a free-standing monolayer that repeats only in its plane, with no symmetry and no vibrations. r²SCAN+rVV10 made 80 rough relaxations in a cell of 48 sites at one k-point, from different sites, remade bonds, random moves and net spins, and from the lowest neutral shapes among 120 relaxations in the learned potential PET-MAD and in another. r²SCAN+rVV10 relaxed the lowest few at each charge in the main cell of 100 sites at Γ, and HSE06, which has no dispersion here, relaxed the lowest few of those, and each charge's shape at the next. r²SCAN+rVV10 also tried HSE06's lowest. rev-vdW-DF2 relaxed only r²SCAN+rVV10's lowest, or failing that HSE06's. Each of these three functionals has its own lattice, which is held. Forces were brought under 0.025 eV/Å. The charges from −2 to +2 were tried. The screened hybrid is a single point on HSE06's structure. It is r²SCAN with a share of exact exchange that follows the sheet's calculated screening, from 10% at short range to 100% at long range. Spin–orbit coupling is only in the values that name it, which are single points with any moment along the normal. Each listed charge's lowest state in the main cell was tested by our DFT code's search for lower electronic states. A charged cell is corrected to a lone defect by our own form of the dielectric-slab correction (after Komsa and others, Phys. Rev. X 4, 031044), with r²SCAN+rVV10's static polarisabilities and the far atoms' potentials.", "lab_check_and_known_error": "This kind missed its lab check for levels, sites and ionisation energies, and passed it for the type of doping. The levels were measured by tunnelling in Mo and W dichalcogenides on substrates, while these sheets are free, and are themselves uncertain by 0.1 to 0.35 eV. With spin–orbit shifts added, HSE06's one-electron levels missed 21 measured depths by 0.30 eV on average (14% of the gap, against a mark of 10%), mostly by being shallower, and ordered 87% of clearly different pairs rightly. Its charge transition levels missed 12 by 0.29 eV (15%), the screened hybrid's by 0.27 (14%), and both ordered only 55% rightly. HSE06 had the measured type of doping in 24 of 26 cases, and the site, shape or spin in 10 of 14, some of them measured on thicker crystals, and two hosts' ionisation energies missed by 3% on average. Before doubtful measurements were set aside those were 25 of 29, 10 of 15 and, for three hosts, 6%. No formation energy was checked against a measurement. In r²SCAN+rVV10, and mostly in Mo and W dichalcogenides, a cell about twice as large moved formation energies and levels by 0.02 eV on average (under 1% of the mean energy or gap), though a shallow carrier's can move by 0.2. In that functional VASP repeated 49 formation energies to 0.02 eV on average (0.7% of their mean size), and 99 levels to under 0.01 eV (0.3% of the gap). In 59 cases from across this kind, a search with three times the starts found an HSE06 state that was over 0.1 eV lower (4% of a typical gap) at 10 of 195 charges, by up to 0.85 eV, though at none in a Mo or W dichalcogenide.", "definitions": "A defect counts as named while its guests stay near their sites and no other atom leaves its own by most of a bond. Other defects of the same atoms, such as swaps, weren't searched in full. Charge transition levels are thermodynamic, between the lowest shapes and spins found at each charge, and include the weakly screened energy of charging a sheet in vacuum. Of the band gaps, only the screened hybrid's and G₀W₀'s have that energy too, so a level just beyond another method's edge (a negative depth) can be inside a free sheet's gap. The screened hybrid's depths can be a few tenths of an eV too large, as its gap is mostly wider than G₀W₀'s and lacks spin–orbit coupling. A substrate or a dielectric would narrow the gap, and make donors and acceptors shallower. A carrier spreads over the cell if its mean weight on the outer half of the atoms is over 60% of that on all. A charge that is only such a carrier isn't counted, and a method that doesn't hold a charge has no value for its levels. A defect that is positive at mid-gap acts as a donor, and one that is negative as an acceptor, while a neutral one may still be a deep trap. There two charges are given where a level lies within 0.1 eV, and a neutral defect's spread carrier counts as given up. The screening length is 2π times the in-plane polarisability. One-electron levels are Kohn–Sham eigenvalues above that method's valence band, aligned by the far atoms with no charge correction. They're among the ten bands on either side of the last filled one, less those that spread over the cell. Without spin or spin–orbit coupling each holds two electrons. HSE06's solid reservoirs have r²SCAN+rVV10's cells, which are scaled to its own minimum unless they hold layers, chains or molecules. In a limit that is rich in one of the host's elements, the monolayer sets the other's, and no further compound is considered. A method in which the monolayer is unstable against its elements has no such limits. Heights count from the bent sheet, and nearest atoms are in Å from the defect's middle, with z along the normal. Moments are Hirshfeld's. A small v is a vacancy.", "notes": ["At the charge +2, r²SCAN+rVV10 didn't hold a further hole at the defect.", "At the charge -2, r²SCAN+rVV10 didn't hold a further electron at the defect, though a run held it with the same atoms as another defect."], "host_values": {"lattice_constants_Å": {"HSE06": [3.965, 4.439], "r²SCAN+rVV10": [3.959, 4.353], "rev-vdW-DF2": [4.053, 4.243]}, "bonds_in_HSE06_Å": {"Sn–S": [2.57, 2.66]}, "band_gap_eV": {"HSE06": 2.23, "screened hybrid": 3.08, "r²SCAN+rVV10": 1.87, "rev-vdW-DF2": 1.51, "r²SCAN+rVV10 with spin–orbit coupling": 1.79, "G₀W₀ from r²SCAN, on HSE06's structure": 3.07}, "valence_band_from_the_vacuum_eV": {"HSE06": -5.21, "screened hybrid": -5.67, "r²SCAN+rVV10": -4.95, "rev-vdW-DF2": -4.79, "r²SCAN+rVV10 with spin–orbit coupling": -4.96}, "static_screening_length_in_r²SCAN+rVV10_Å": 79.6, "carriers_trapped_by_the_perfect_sheet": {"about": "In the same cells and methods, the sheet with no defect was searched for a pair of holes or of electrons that traps itself, from joined atoms and broken bonds, and in HSE06 for a single carrier, from a few distortions. A positive depth means that they are lower trapped than in the band, and a negative one that the state is metastable. No barrier to trapping was calculated, and none of this was checked against a measurement.", "states": [{"carriers": "an electron", "structure_in_HSE06": "Of the host's atoms, these have drawn together: S–Sn from 3.37 to 2.67 Å. Of the host's atoms, these have drawn apart: S–Sn from 2.66 to 3.12 Å, S–Sn from 2.66 to 3.15 Å and S–Sn from 2.66 to 3.26 Å. The sheet bends by 0.3 Å across the cell. The largest moment is 0.31 μB, on Sn.", "transition": "(0/-1)", "below_the_conduction_band_eV": {"HSE06": -0.44, "screened hybrid": -0.01}}, {"carriers": "two electrons", "structure_in_HSE06": "Of the host's atoms, these have drawn together: S–Sn from 3.37 to 2.61 Å, S–Sn from 3.37 to 2.69 Å, S–Sn from 3.37 to 2.75 Å and Sn–Sn from 4.16 to 3.01 Å. Of the host's atoms, these have drawn apart: S–Sn from 2.66 to 3.18 Å, S–Sn from 2.66 to 3.24 Å and S–Sn from 2.66 to 3.52 Å. The sheet bends by 0.4 Å across the cell.", "transition": "(0/-2)", "below_the_conduction_band_eV": {"HSE06": -0.16, "screened hybrid": 0.28, "r²SCAN+rVV10": -0.3}}, {"carriers": "a hole", "structure_in_HSE06": "No bond is made or broken. The sheet bends by 0.2 Å across the cell. The largest moment is 0.32 μB, on Sn.", "transition": "(+1/0)", "above_the_valence_band_eV": {"HSE06": -0.15, "screened hybrid": 0.23}}, {"carriers": "two holes", "structure_in_HSE06": "Of the host's atoms, these have drawn together: S–Sn from 3.37 to 2.60 Å (×2). Of the host's atoms, these have drawn apart: S–Sn from 2.66 to 3.47 Å (×2). The sheet bends by 0.5 Å across the cell.", "transition": "(+2/0)", "above_the_valence_band_eV": {"HSE06": -0.08, "screened hybrid": 0.26, "r²SCAN+rVV10": -0.36}}]}, "formation_energy_eV_per_formula_unit": {"HSE06": -0.82, "r²SCAN+rVV10": -0.77, "rev-vdW-DF2": -0.83}}, "formation_energy_when_neutral_eV": {"from fcc Al and α-Sn": {"HSE06": -0.48, "r²SCAN+rVV10": -0.36, "rev-vdW-DF2": -0.21}, "on the two limits": "They are lower bounds, since a guest's own compounds with the host's elements may form first, which can raise them by several eV.", "Sn-rich, with Al from fcc Al": {"HSE06": -0.48, "r²SCAN+rVV10": -0.36, "rev-vdW-DF2": -0.21}, "S-rich, with Al from fcc Al": {"HSE06": -1.3, "r²SCAN+rVV10": -1.13, "rev-vdW-DF2": -1.05}}, "charge_with_the_Fermi_level_at_mid_gap": {"HSE06": "+1", "screened hybrid": "+1", "r²SCAN+rVV10": "+1", "rev-vdW-DF2": "+1"}, "charges_stable_within_the_gap": {"HSE06": [1, 0, -1], "screened hybrid": [1, 0, -1]}, "charge_transition_levels": [{"transition": "(+1/0)", "from_the_vacuum_eV": {"HSE06": -3.74, "screened hybrid": -3.86, "r²SCAN+rVV10": -3.77, "rev-vdW-DF2": -3.63, "r²SCAN+rVV10 with spin–orbit coupling": -3.79}, "above_the_valence_band_eV": {"HSE06": 1.47, "screened hybrid": 1.81, "r²SCAN+rVV10": 1.19, "rev-vdW-DF2": 1.16, "r²SCAN+rVV10 with spin–orbit coupling": 1.17}, "below_the_conduction_band_eV": {"HSE06": 0.77, "screened hybrid": 1.27, "r²SCAN+rVV10": 0.68, "rev-vdW-DF2": 0.34, "r²SCAN+rVV10 with spin–orbit coupling": 0.61}}, {"transition": "(0/-1)", "from_the_vacuum_eV": {"HSE06": -3.52, "screened hybrid": -3.56, "r²SCAN+rVV10": -3.5, "rev-vdW-DF2": -3.54, "r²SCAN+rVV10 with spin–orbit coupling": -3.52}, "above_the_valence_band_eV": {"HSE06": 1.69, "screened hybrid": 2.11, "r²SCAN+rVV10": 1.45, "rev-vdW-DF2": 1.25, "r²SCAN+rVV10 with spin–orbit coupling": 1.44}, "below_the_conduction_band_eV": {"HSE06": 0.54, "screened hybrid": 0.97, "r²SCAN+rVV10": 0.42, "rev-vdW-DF2": 0.25, "r²SCAN+rVV10 with spin–orbit coupling": 0.35}}], "agreement_of_the_methods": "HSE06, r²SCAN+rVV10 and rev-vdW-DF2 agree on the sign of the formation energy from the elements, and span 0.27 eV, or 56% of the largest. HSE06, screened hybrid, r²SCAN+rVV10 and rev-vdW-DF2 agree on its charge at mid-gap. From the vacuum, the 4 functionals' (+1/0) levels span 0.23 eV, or 10% of HSE06's gap. From the vacuum, the 4 functionals' (0/-1) levels span 0.06 eV, or 3% of HSE06's gap.", "states": [{"charge": 1, "method": "HSE06", "net_spin_μB": 0, "structure": "One S lies 0.12 Å outwards and 1.05 Å sideways from a site of S, with 1 Al at 2.30 Å and 2 Sn at 2.65 and 2.70 Å. From it, that site's other neighbours are 1 Sn at 4.12 Å. One Al lies 0.89 Å inwards and 0.21 Å sideways from a site of Sn, with 4 S at 2.25 and 2.29 (×3) Å. Those two sites are 3.37 Å apart. Of the host's atoms, these have drawn together: S–Sn from 3.37 to 2.75 Å. The sheet bends by 0.3 Å across the cell.", "Bader_charges_e": ["S -1.26", "Al +2.32"], "one_electron_levels_in_the_gap_eV": {"HSE06": [], "r²SCAN+rVV10 with spin–orbit coupling": []}, "charge_correction_eV": 0.49, "nearest_atoms": ["S -0.55 0.96 0.97", "Al 0.55 -0.96 0.30", "S 2.39 -2.18 0.88", "S 0.81 -0.49 -1.88", "S -1.11 -2.48 0.71", "Sn 0.86 3.23 1.33", "Sn -1.18 1.28 -1.58", "Sn -3.47 3.83 1.38", "Sn -3.16 -0.85 1.26", "S 2.88 1.72 0.75", "Sn 2.72 -3.10 -1.59", "Sn -1.28 -3.28 -1.76", "S 0.75 3.93 -1.14", "S -3.15 3.97 -1.13", "S -3.25 -0.35 -1.25", "Sn 2.88 1.34 -1.81", "Sn 4.65 -0.72 1.26"]}, {"charge": 0, "method": "HSE06", "net_spin_μB": 1, "structure": "One S lies 0.46 Å outwards and 1.36 Å sideways from a site of S, with 1 Al at 2.26 Å and 2 Sn at 2.66 and 2.71 Å. From it, that site's other neighbours are 1 Sn at 3.75 Å. One Al lies 0.82 Å inwards and 0.21 Å sideways from a site of Sn, with 4 S at 2.24, 2.26, 2.28 and 2.31 Å. Around a taken site of S, Sn–Sn has closed from 4.16 to 3.29 Å. Those two sites are 3.37 Å apart. The sheet bends by 0.1 Å across the cell.", "largest_moments_μB": ["Sn 0.42", "Sn 0.22", "S 0.06"], "Bader_charges_e": ["S -1.27", "Al +2.32"], "one_electron_levels_in_the_gap_eV": {"HSE06": ["0.91: up, filled, 68% on Sn, 31% on S", "1.91: down, empty, 69% on Sn, 29% on S"], "r²SCAN+rVV10 with spin–orbit coupling": ["0.77: filled", "1.49: empty"]}, "nearest_atoms": ["S -0.05 0.25 1.45", "Al 0.95 -1.56 0.52", "Sn -0.96 0.90 -0.97", "S 1.13 -0.97 -1.64", "S 2.81 -2.78 1.01", "S -0.77 -3.06 0.84", "Sn -2.69 2.88 1.02", "Sn 1.18 2.66 1.52", "Sn -2.83 -1.43 1.42", "S 3.25 1.24 0.90", "S 1.03 3.35 -0.98", "Sn 3.05 -3.52 -1.51", "Sn -0.94 -3.70 -1.66", "S -2.87 -0.96 -1.09", "Sn 3.13 0.81 -1.66", "S -4.81 1.34 0.93", "Sn 5.01 -1.23 1.37"]}, {"charge": -1, "method": "HSE06", "net_spin_μB": 0, "structure": "One S lies 0.05 Å beyond the sheet's outer plane of atoms, with 1 Al at 2.24 Å and 2 Sn at 2.68 and 2.71 Å. One Al lies 0.85 Å inwards and 0.26 Å sideways from a site of Sn, with 4 S at 2.24 (×2), 2.29 and 2.31 Å. A site of S is empty, and around it Sn–Sn is 3.08, 3.58 and 3.89 Å, against 3.96 and 4.16 Å in the perfect sheet. Those two sites are 3.37 Å apart. Of the host's atoms, these have drawn together: Sn–Sn from 4.16 to 3.08 Å. Of the host's atoms, these have drawn apart: S–Sn from 2.66 to 3.47 Å. The sheet bends by 0.2 Å across the cell.", "Bader_charges_e": ["S -1.28", "Al +2.32"], "one_electron_levels_in_the_gap_eV": {"HSE06": ["1.13: filled, 74% on Sn, 25% on S"], "r²SCAN+rVV10 with spin–orbit coupling": ["1.02 (×2): filled"]}, "charge_correction_eV": 0.54, "nearest_atoms": ["S -0.01 0.20 1.39", "Al 0.95 -1.58 0.43", "Sn -1.17 1.15 -0.87", "S 1.25 -1.19 -1.74", "S 2.82 -2.80 0.96", "S -0.82 -3.02 0.78", "Sn -2.76 2.88 1.11", "Sn 1.10 2.64 1.47", "Sn -2.84 -1.31 1.36", "Sn 3.00 -3.41 -1.59", "S 3.21 1.25 0.84", "S 0.99 3.41 -1.00", "Sn -0.99 -3.63 -1.72", "S -2.95 -0.89 -1.14", "Sn 3.06 0.76 -1.71", "Sn 4.97 -1.21 1.33", "S -4.90 1.30 0.91", "S -3.03 3.74 -1.34"], "next_states_found": [{"higher_by_eV": {"HSE06": 0.18}, "net_spin_μB": 0, "structure": "One S lies 0.01 Å beyond the sheet's outer plane of atoms, with 1 Al at 2.23 Å and 2 Sn at 2.63 and 2.74 Å. One Al lies 0.86 Å inwards and 0.95 Å sideways from a site of Sn, with 4 S at 2.24 (×2), 2.26 and 2.29 Å. From it, that site's other neighbours are 1 S at 4.04 Å. A site of S is empty, and around it Sn–Sn is 3.10, 3.39 and 3.78 Å, against 3.96 and 4.16 Å in the perfect sheet. Those two sites are 3.37 Å apart. Of the host's atoms, these have drawn together: S–Sn from 3.37 to 2.78 Å and Sn–Sn from 3.96 to 3.10 Å. Of the host's atoms, these have drawn apart: S–Sn from 2.66 to 3.51 Å. The sheet bends by 0.2 Å across the cell."}, {"higher_by_eV": {"HSE06": 0.33}, "net_spin_μB": 2, "structure": "One Sn lies 1.36 Å inwards and 0.18 Å sideways from a site of Sn, with 1 S at 2.60 Å and 2 Sn at 3.10 and 3.12 Å. From it, that site's other neighbours are 2 S at 2.93 and 2.97 Å. One S lies 0.64 Å beyond the sheet's outer plane of atoms, with 1 Al at 2.23 Å and 2 Sn at 2.60 and 2.82 Å. One Al lies 0.59 Å inwards and 0.43 Å sideways from a site of Sn, with 4 S at 2.23, 2.25, 2.28 and 2.31 Å. A site of S is empty, and around it Sn–Sn is 3.83 Å, against 3.96 Å in the perfect sheet. The sheet bends by 0.3 Å across the cell."}]}], "lowest_neutral_shapes_of_the_search": [{"method": "r²SCAN+rVV10, roughly, in the small cell", "above_the_lowest_eV": 0.0, "net_spin_μB": 1, "structure": "One S lies 0.55 Å outwards and 1.35 Å sideways from a site of S, with 1 Al at 2.25 Å and 2 Sn at 2.68 and 2.71 Å. From it, that site's other neighbours are 1 Sn at 3.79 Å. One Al lies 0.81 Å inwards and 0.24 Å sideways from a site of Sn, with 4 S at 2.25 (×2), 2.28 and 2.31 Å. Around a taken site of S, Sn–Sn has closed from 4.17 to 3.25 Å. Those two sites are 3.30 Å apart."}, {"method": "r²SCAN+rVV10, roughly, in the small cell", "above_the_lowest_eV": 0.13, "net_spin_μB": 1, "structure": "One S lies 0.21 Å outwards and 1.20 Å sideways from a site of S, with 1 Al at 2.28 Å and 2 Sn at 2.64 and 2.67 Å. From it, that site's other neighbours are 1 Sn at 3.75 Å. One Al lies 0.92 Å inwards and 0.29 Å sideways from a site of Sn, with 4 S at 2.25, 2.27 (×2) and 2.30 Å. Those two sites are 3.31 Å apart. The sheet bends by 0.2 Å across the cell."}, {"method": "r²SCAN+rVV10, roughly, in the small cell", "above_the_lowest_eV": 0.29, "net_spin_μB": 1, "structure": "One Sn lies 0.14 Å outwards and 1.07 Å sideways from a site of Sn, with 2 S at 2.57 and 2.67 Å and 1 Sn at 3.23 Å. From it, that site's other neighbours are 2 S at 3.40 and 4.04 Å. One Al lies 0.91 Å inwards and 0.46 Å sideways from a site of Sn, with 5 S at 2.26, 2.37, 2.41 and 2.44 (×2) Å. Around a taken site of Sn, S–S has closed from 3.96 to 3.33 Å. Those two sites are 4.35 Å apart, in one plane of atoms. Of the host's atoms, these have drawn together: S–Sn from 3.31 to 2.67 Å (×2). Of the host's atoms, these have drawn apart: S–Sn from 2.67 to 3.34 Å and S–Sn from 2.67 to 3.55 Å. The sheet bends by 0.3 Å across the cell."}, {"method": "r²SCAN+rVV10, roughly, in the small cell", "above_the_lowest_eV": 0.4, "net_spin_μB": 1, "structure": "One S lies 0.16 Å outwards and 1.23 Å sideways from a site of S, with 1 Al at 2.26 Å and 2 Sn at 2.64 and 2.69 Å. From it, that site's other neighbours are 1 Sn at 3.84 Å. One Al lies 0.95 Å inwards and 0.85 Å sideways from a site of Sn, with 4 S at 2.26 (×3) and 2.30 Å. From it, that site's other neighbours are 1 S at 3.83 Å. Around a taken site of S, Sn–Sn has closed from 3.96 to 3.30 Å. Those two sites are 3.30 Å apart. The sheet bends by 0.2 Å across the cell."}], "run_times": ["r²SCAN+rVV10 single point in our DFT code (48 atoms): 20 s on 4 vCPUs (AMD EPYC).", "r²SCAN+rVV10 rough relaxations of the search, up to eight in turn, in our DFT code, 15 runs (48 atoms): 55 to 3,619 s each on 4 vCPUs (AMD EPYC 9755).", "relaxations with a learned potential, and not DFT (48 atoms): 5 s on one shared H100.", "relaxations with the learned potential PET-MAD, and not DFT (48 atoms): 115 s on 16 vCPUs (AMD EPYC).", "r²SCAN+rVV10 single point in our DFT code, 5 runs (100 atoms): 27 to 120 s each on 16 vCPUs (AMD EPYC, AMD EPYC 9755, Intel Xeon 6975P-C).", "r²SCAN+rVV10 relaxation in our DFT code, 14 runs (100 atoms): 107 to 678 s each on 16 vCPUs (AMD EPYC 9755, Intel Xeon 6975P-C).", "HSE06 single point in our DFT code (100 atoms): 14 s on one H100.", "HSE06 relaxation in our DFT code, 10 runs (100 atoms): 12 to 24 s each on one H100.", "HSE06 search for a lower electronic state in our DFT code, 3 runs (100 atoms): 27 to 48 s each on one H100.", "r²SCAN+rVV10 search for a lower electronic state in our DFT code, 3 runs (100 atoms): 153 to 232 s each on 16 vCPUs (Intel Xeon 6975P-C).", "screened hybrid single point in our DFT code (100 atoms): 29 s on one H100.", "screened hybrid single point with a search for a lower electronic state in our DFT code, 3 runs (100 atoms): 39 to 84 s each on one H100.", "rev-vdW-DF2 single point in our DFT code (100 atoms): 29 s on 16 vCPUs (AMD EPYC).", "rev-vdW-DF2 relaxation with a search for a lower electronic state in our DFT code, 3 runs (100 atoms): 90 to 248 s each on 16 vCPUs (AMD EPYC 9755, Intel Xeon 6975P-C).", "r²SCAN+rVV10 spin–orbit single point in our DFT code (100 atoms): 15 s on one H200.", "r²SCAN+rVV10 spin–orbit single point with a search for a lower electronic state in our DFT code, 3 runs (100 atoms): 15 to 26 s each on one H100."]}